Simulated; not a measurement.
{"formula": "SrCuMnSe3", "space_group": "Cmcm", "property": "orbital make-up of the electronic states", "method": {"name": "r²SCAN, with Löwdin's projections of the states", "program": "our DFT code", "known_error": "In our tests on 61 crystals, our DFT code and VASP agreed within 0.05 eV on a centre and 1 point on a share nine times in ten, but another choice of orbitals often changes a share by 10 to 60% of itself, and typically moves a centre by 0.1 eV, or by 0.3 for an early metal's d and 0.7 for a metal's p."}, "notes": ["Our DFT code projects the states on free atoms' orbitals, made orthogonal by Löwdin's method, and our own script averages over energy, so counts and shares are approximate.", "A shell's centre is the mean energy of the middle 80% of its filled states, over all its element's atoms, and its marks are the means around their 10% and 90% points. Its count includes its share of the bonds, so a formally empty shell has one too.", "Energies are from the Fermi level, and states are counted down to −12 eV, or −17 for Se 4p. A shell may have gaps between its marks, so its centre is a mean and needn't be a level. Weight in a distant band can pull a mark far out, and the centre too.", "Densities of states are of both spins, and are converged to about 5%, except beside narrow peaks and in dips. Those at the Fermi level are averaged over about 0.1 eV, so beside a steep edge they take in its tail.", "The rest of the states lies in shells that aren't named, such as most elements' outer s, or in no orbital, as between the atoms. Most metals' empty p shells aren't projected on, so their neighbours' counts and shares take in part of that weight.", "The empty d shell of Sr is projected on for the shares, and not for the counts.", "The d shell of Sr is wide enough to take in part of the neighbours' states, so its weight at the Fermi level can be too high.", "These states are calculated without spin–orbit coupling, which would split Se 4p.", "The remaining notes are on the crystal's structure and ground state.", "Without a U, r²SCAN can turn an insulating sulfide or selenide with moments into a metal, as r²SCAN did GaV₄S₈ in our tests, though most such metals had no gap in HSE06 either.", "r²SCAN can give a metal moments that are too large, or that the real one lacks, and can choose the wrong order."], "structure": {"cell": {"a": 3.98, "b": 13.254, "c": 9.942}, "sites": [["Sr", "4c", 0, 0.2475, 0.25], ["Cu", "4c", 0, 0.5345, 0.25], ["Mn", "4a", 0, 0, 0], ["Se", "4c", 0, 0.9319, 0.25], ["Se", "8f", 0, 0.3655, 0.5479]], "relaxed_in": "r²SCAN", "starting_structure": "a calculated one from the Alexandria database"}, "values": {"filled_shells": {"Cu 3d": {"electrons_per_atom": 9.7, "centre_eV": -2.31, "lower_mark_eV": -3.7, "upper_mark_eV": -0.9}, "Mn 3d": {"electrons_per_atom": 5.3, "centre_eV": -3.38, "lower_mark_eV": -4.5, "upper_mark_eV": -1.6}, "Se 4p": {"electrons_per_atom": 5.0, "centre_eV": -2.94, "lower_mark_eV": -5.0, "upper_mark_eV": -0.7}}, "states_at_the_fermi_level_per_eV_per_atom": 0.45, "mean_states_per_eV_per_atom_in_ranges_from_the_fermi_level": {"−1.5 to 0 eV": 0.73, "−0.3 to 0 eV": 0.45, "0 to 0.3 eV": 0.5, "0 to 1.5 eV": 0.11}, "shares_at_the_fermi_level_percent": {"Se 4p": 64, "Cu 3d": 17, "Mn 3d": 12, "Sr 4d": 3, "the rest": 4}, "states_at_the_fermi_level_per_eV_per_atom_of_its_element": {"Sr 4d": 0.093, "Cu 3d": 0.47, "Mn 3d": 0.33, "Se 4p": 0.58}}, "ground_state": {"method": "r²SCAN", "program": "our DFT code", "energy_above_hull_meV_per_atom": 63, "magnetic_order": "ferromagnetic"}, "notes_on_the_results": {"notes": ["Within 1.5 eV of the Fermi level the density of states, per eV and atom and averaged over about 0.1 eV, is highest (1.12) at −0.75 eV. Unaveraged, it is under 0.002, as in a gap or a very light band, from about +0.48 to +1.33 eV."]}, "run_times": {"this_property": ["Our DFT code, r²SCAN single point with density of states, 2 runs (12 atoms, 324 k-points, 2,023-point k-mesh for the density of states, spin-polarised): 1.9 to 2.1 min each on 16 vCPUs (AMD EPYC).", "Of these, the runs added for the analysis of the shells (methods run: r²SCAN) used 31 vCPU-minutes.", "Of these, the runs added for the analysis of the Fermi level (methods run: r²SCAN) used 34 vCPU-minutes.", "A calculation may also rest on runs that weren't added for it."]}}